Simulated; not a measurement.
{"material": "amorphous Si₂₃Ge₁₃Te₃₅Se₂₉", "family": "infrared chalcogenide glasses", "design": {"base": "Te", "second": "Se", "second_percent": 29, "third": "Si", "third_percent": 23, "fourth": "Ge", "fourth_percent": 13}, "nominal_atomic_percent": {"Ge": 13.0, "Se": 29.0, "Si": 23.0, "Te": 35.0}, "method": "One cell of this glass, which learned potentials quenched from the melt and DFT then relaxed. One cell's values scatter about the glass's. The melts were cooled under a load, which was chosen to bring six trial glasses near their measured densities. So fast a quench leaves more disorder than a real glass has, and the composition may really crystallise or unmix. VASP then calculated the cells in r²SCAN+rVV10 at one k-point, without spin. A cell counts as relaxed if no force is over 0.15 eV/Å. A learned potential proposes how the ions follow a strain or a field, and directions in which it slides are pinned. That can leave one cell's modulus a fifth too high. The moduli are Voigt's averages, an upper bound. Neighbours are counted within 0.4 Å of the sum of their covalent radii but not across four-membered rings, and their means are over the atoms. The mean bond length averages each kind of bond's median. The formation energy is from the elements' crystals and molecules, whose runs had their own cutoff and k-meshes, with no correction. The electrons' responses are plain r²SCAN's. The spectrum is of independent electrons on a finer mesh, with the empty bands raised by HSE06's shift. Tauc's line is fitted where α is 100,000 to 400,000 per cm. The index is at 1550 nm, from that spectrum alone. The index leaves out the defects' absorption, below the Tauc gap or under 0.25 eV in r²SCAN. A nearly gapless cell's index can be a fifth from the others'.", "check_against_measurements": {"summary": "Against measurements on chalcogenide films and glasses, this method's mean error, and its root-mean-square error in a change, were: density 3% low and 4% (32 cases, and 1 with no value); Young's modulus 14% low and 20% (32 cases); index 7% high and 11% (18 cases); dielectric constant κ 4% high and 24% (8 cases, and 2 with no value); Tauc gap 22% low and 29% (27 cases). Over amorphous materials of all sorts, they were 1% high and 2% for 50 bond lengths, and 1% high and 13% for 53 coordination numbers. Between like materials the Tauc gap did no better than predicting no change. There were too few cases to judge dielectric constant κ. No formation energy or thermal conductivity was compared.", "properties": {"density": {"bar": "met", "least_change_taken_as_resolved": "10%"}, "Young's modulus": {"bar": "missed, with an error in a change of 20%, against a bar of 13% and 44% for predicting no change", "least_change_taken_as_resolved": "22%"}, "refractive index": {"bar": "missed, with an error in a change of 11%, against a bar of 3.5% and 22% for predicting no change", "least_change_taken_as_resolved": "13%"}, "mean bond length": {"bar": "missed, with an error in a change of 2.7% among films, against a bar of 2% and 22% for predicting no change", "least_change_taken_as_resolved": "4%"}, "mean coordination number": {"bar": "missed, with an error in a change of 13% (15% among films), against a bar of 10% and 69% for predicting no change", "least_change_taken_as_resolved": "17%"}}, "failed": {"Tauc gap, between like materials": "an error in a change of 29%, against a bar of 9% and 24% for predicting no change"}}, "atoms_in_the_cell": {"Ge": 13, "Se": 29, "Si": 23, "Te": 35}, "density_g_per_cm3": 3.936, "youngs_modulus_gpa": 12.591, "mean_coordination": 2.7, "mean_bond_length_angstrom": 2.454, "formation_energy_ev_per_atom": -0.133, "static_dielectric_constant": 8.769, "refractive_index": 2.667, "tauc_gap_ev": 1.184, "bulk_modulus_gpa": 9.885, "shear_modulus_gpa": 4.889, "electronic_dielectric_constant": 6.628, "hse06_gap_between_levels_at_gamma_ev": 0.809, "failures": [], "structure_from_the_learned_potential": {"cubic_cell_side_angstrom": 15.153, "positions_angstrom": {"Ge": [[9.594, 14.873, 11.277], [1.978, 0.457, 2.296], [2.88, 12.348, 7.832], [5.27, 6.028, 13.497], [10.482, 13.1, 6.029], [2.505, 3.843, 1.199], [8.515, 10.473, 12.184], [11.405, 12.943, 3.753], [7.788, 9.312, 9.01], [1.422, 0.592, 6.229], [1.305, 5.592, 2.603], [7.148, 7.51, 10.651], [10.419, 0.31, 6.599]], "Se": [[13.367, 11.626, 3.6], [9.154, 6.121, 3.372], [11.101, 4.296, 13.509], [6.431, 14.943, 4.156], [9.082, 6.161, 10.812], [10.563, 0.453, 13.759], [9.243, 6.765, 14.777], [14.601, 1.735, 5.349], [12.529, 6.825, 10.218], [5.595, 7.023, 4.49], [11.894, 6.109, 6.255], [0.72, 2.203, 1.358], [3.173, 1.443, 4.258], [8.251, 0.817, 7.521], [7.164, 15.064, 11.775], [14.223, 10.681, 14.459], [2.268, 8.888, 13.128], [14.283, 8.609, 4.839], [1.413, 12.934, 12.537], [6.572, 3.427, 4.148], [2.826, 14.666, 0.239], [14.018, 14.287, 14.895], [9.764, 2.197, 10.684], [1.924, 2.415, 7.868], [12.809, 13.156, 11.819], [9.987, 8.784, 8.237], [10.443, 9.604, 4.846], [9.762, 12.242, 2.206], [13.37, 1.802, 12.182]], "Si": [[13.788, 6.35, 4.945], [15.139, 9.249, 12.905], [4.668, 13.366, 0.547], [5.849, 7.02, 6.765], [11.132, 2.308, 12.422], [12.494, 9.517, 3.782], [12.73, 15.0, 13.16], [8.93, 4.541, 14.278], [9.864, 9.995, 2.635], [10.506, 7.832, 10.232], [8.068, 6.999, 1.557], [3.044, 12.824, 4.058], [14.455, 12.644, 13.345], [7.012, 13.644, 13.511], [7.325, 5.535, 4.63], [6.518, 3.627, 1.873], [1.211, 11.815, 10.53], [13.12, 5.844, 8.214], [1.487, 7.143, 14.408], [7.088, 14.422, 6.314], [0.339, 5.34, 6.18], [4.29, 14.687, 4.888], [15.134, 3.164, 7.009]], "Te": [[2.56, 4.855, 13.865], [14.582, 10.006, 10.572], [4.422, 11.609, 2.339], [4.913, 12.253, 13.465], [5.391, 5.582, 10.256], [7.548, 9.413, 1.896], [8.814, 2.962, 1.079], [4.705, 14.51, 7.419], [12.178, 0.152, 2.953], [12.005, 12.432, 7.977], [7.865, 5.537, 7.067], [0.646, 13.398, 8.64], [13.83, 5.213, 2.692], [13.322, 3.393, 8.775], [2.486, 5.368, 4.921], [5.746, 5.985, 1.225], [7.779, 11.677, 10.019], [0.748, 13.675, 3.435], [0.273, 6.864, 8.165], [14.25, 7.01, 13.623], [12.25, 0.052, 8.442], [10.898, 9.454, 12.107], [4.713, 2.218, 0.857], [8.102, 12.144, 6.124], [3.47, 10.877, 9.874], [10.472, 1.735, 4.43], [2.717, 10.92, 5.651], [6.908, 3.983, 12.84], [6.525, 8.803, 12.797], [1.93, 7.897, 1.599], [9.047, 12.234, 13.956], [3.818, 6.239, 8.014], [11.716, 8.67, 1.546], [6.781, 14.786, 0.639], [6.081, 9.487, 7.139]]}}, "structure_relaxed_by_dft": {"cubic_cell_side_angstrom": 15.214, "positions_angstrom": {"Ge": [[9.62, 14.892, 11.318], [2.001, 0.442, 2.407], [2.709, 12.707, 7.744], [5.299, 6.149, 13.613], [10.624, 13.231, 5.972], [2.497, 3.847, 1.259], [8.575, 10.464, 12.21], [11.595, 12.977, 3.721], [7.828, 9.338, 8.977], [1.469, 0.43, 6.423], [1.368, 5.615, 2.718], [7.111, 7.584, 10.637], [10.701, 0.376, 6.572]], "Se": [[13.534, 11.589, 3.589], [9.077, 6.192, 3.426], [11.077, 4.263, 13.586], [6.492, 15.1, 4.022], [9.023, 6.19, 10.865], [10.56, 0.404, 13.816], [9.287, 6.797, 14.859], [14.687, 1.5, 5.455], [12.482, 6.637, 10.321], [5.499, 7.186, 4.451], [11.941, 6.111, 6.309], [0.723, 2.208, 1.487], [3.211, 1.381, 4.33], [8.511, 1.038, 7.3], [7.19, 15.149, 11.793], [14.198, 10.709, 14.551], [2.212, 8.937, 13.262], [14.369, 8.605, 5.024], [1.381, 12.84, 12.606], [6.419, 3.563, 4.124], [2.805, 14.758, 0.293], [14.097, 14.353, 14.945], [9.783, 2.175, 10.725], [1.865, 2.335, 7.988], [12.838, 13.187, 11.889], [10.043, 8.725, 8.269], [10.536, 9.709, 4.896], [10.025, 12.238, 2.096], [13.353, 1.784, 12.264]], "Si": [[13.88, 6.346, 5.066], [15.14, 9.294, 12.997], [4.635, 13.433, 0.528], [5.793, 7.236, 6.729], [11.109, 2.269, 12.494], [12.616, 9.522, 3.904], [12.75, 15.025, 13.236], [8.925, 4.574, 14.348], [10.016, 10.023, 2.651], [10.525, 7.777, 10.266], [8.092, 7.079, 1.559], [3.133, 12.815, 4.101], [14.48, 12.662, 13.422], [7.007, 13.711, 13.505], [7.197, 5.655, 4.619], [6.456, 3.728, 1.851], [1.147, 11.848, 10.526], [13.109, 5.732, 8.294], [1.466, 7.188, 14.539], [7.26, 14.722, 6.184], [0.32, 5.22, 6.273], [4.414, 14.69, 4.889], [15.149, 3.03, 7.043]], "Te": [[2.542, 4.919, 13.996], [14.609, 9.982, 10.641], [4.43, 11.647, 2.275], [4.869, 12.383, 13.468], [5.399, 5.665, 10.153], [7.683, 9.518, 1.872], [8.782, 3.058, 1.128], [4.985, 14.494, 7.363], [12.411, 0.072, 2.801], [12.145, 12.384, 7.851], [7.655, 5.563, 7.069], [0.309, 13.431, 8.784], [13.945, 5.273, 2.776], [13.24, 3.25, 8.732], [2.486, 5.409, 5.06], [5.734, 6.119, 1.194], [7.862, 11.676, 10.046], [0.822, 13.681, 3.504], [0.234, 6.67, 8.328], [14.286, 7.039, 13.761], [12.423, 15.115, 8.508], [10.949, 9.416, 12.138], [4.686, 2.267, 0.863], [8.22, 12.405, 6.026], [3.37, 11.034, 9.761], [10.953, 1.788, 4.405], [2.714, 10.931, 5.667], [6.883, 4.091, 12.91], [6.515, 8.858, 12.82], [1.95, 7.922, 1.676], [9.044, 12.275, 13.953], [3.776, 6.695, 8.15], [11.84, 8.529, 1.714], [6.779, 14.829, 0.573], [6.297, 9.672, 6.968]]}}, "run_times": ["melt and quench on a learned NEP in LAMMPS, and an anneal on PET-MAD-S 1.6, 6 runs (100 atoms): 797 to 1,215 s each on 4 vCPUs (AMD EPYC).", "r²SCAN+rVV10 relaxation in VASP, 6 runs (100 atoms): 870 to 2,204 s each on 16 vCPUs (AMD EPYC, Intel Xeon).", "r²SCAN response to a field in VASP, 4 runs (100 atoms): 2,402 to 5,089 s each on 16 vCPUs (AMD EPYC).", "r²SCAN+rVV10 force constants in VASP, 4 runs (100 atoms): 480 to 1,154 s each on 16 vCPUs (AMD EPYC, Intel Xeon).", "r²SCAN+rVV10 elastic constants in VASP, 6 runs (100 atoms): 1,187 to 2,347 s each on 16 vCPUs (AMD EPYC, Intel Xeon).", "HSE06 levels in VASP, 4 runs (100 atoms): 155 to 208 s each on 16 vCPUs (AMD EPYC, Intel Xeon).", "r²SCAN optical spectrum in VASP, 4 runs (100 atoms): 649 to 1,005 s each on 16 vCPUs (AMD EPYC)."]}